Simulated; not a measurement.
{"formula": "Rb2MnZr2Se6", "space_group": "C2/m", "property": "band gap", "method": {"name": "HSE06, without phonons or spin–orbit coupling", "program": "dft", "known_error": "In our tests on eight chalcogenides of divalent manganese, HSE06 missed the measured gap by 0.3 eV on average, and was about 1 eV too narrow in the one oxide."}, "notes": ["Whether the gap is direct is judged in the zone of the magnetic cell, which is twice as large as the crystal's primitive cell and folds its bands.", "The remaining notes are on the crystal's structure and ground state.", "r²SCAN+rVV10 can choose the wrong magnetic order, or give one to a crystal that really has none."], "values": {"band_gap_eV": 1.8, "gap_type": "indirect, but nearly direct", "least_direct_gap_eV": 1.83}, "structure": {"cell": {"a": 6.749, "b": 11.661, "c": 8.356, "beta": 105.34}, "sites": [["Rb", "4g", 0, 0.1653, 0], ["Mn", "2c", 0, 0, 0.5], ["Zr", "4h", 0, 0.3329, 0.5], ["Se", "4i", 0.2787, 0, 0.3113], ["Se", "8j", 0.2308, 0.1673, 0.6876]], "relaxed_in": "r²SCAN+rVV10", "starting_structure": "a calculated one from the Alexandria database"}, "ground_state": {"method": "r²SCAN+rVV10", "program": "dft", "energy_above_hull_meV_per_atom": 0, "band_gap_eV": 1.15, "magnetic_order": "antiferromagnetic"}, "run_times": {"this_property": ["HSE06 single point with band energies (22 atoms, 12 k-points, bands at 7 k-points, spin-polarised): 99 s on 32 vCPUs (Intel Xeon)."]}}